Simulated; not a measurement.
{"formula": "ZnInAlTe2Se2", "space_group": "P1", "property": "second-order optical susceptibility", "method": {"name": "r²SCAN perturbation theory to third order, for the electrons at low frequency with the ions held, on the structure from r²SCAN+rVV10", "program": "The DFT code, with our own scripts for the figures over directions", "known_error": "In our tests on 17 crystals with gaps over 1.5 eV in r²SCAN, a main entry was typically 15% from the one measured with infrared light and at worst 3 times it, in NaNO₂, and small entries were far rougher."}, "notes": ["The response has local fields but no excitons, and keeps r²SCAN's own gap, which is about 1.8 eV on its k-mesh, though a mesh can miss the band edges.", "d is half of χ⁽²⁾, in Voigt's notation with x along a, y along b and z normal to both. Symmetry, and Kleinman's at low frequency, gives the entries that aren't listed, and all change sign in the inverted crystal.", "A powder's d is Kurtz and Perry's root mean square over orientations, which ignores phase matching. The largest d is a size, without its sign.", "The values leave out spin–orbit coupling.", "The remaining notes are on the crystal's structure and ground state.", "The gap in r²SCAN+rVV10 is typically 20 to 30% too narrow, by our tests.", "With spin–orbit coupling a gap in r²SCAN+rVV10 is usually too narrow, so it needn't be nearer the real one than the gap without."], "structure": {"cell": {"a": 5.735, "b": 5.843, "c": 7.154, "alpha": 112.98, "beta": 113.24, "gamma": 90.08}, "sites": [["Zn", "1a", 0, 0, 0], ["In", "1a", 0.2698, 0.7639, 0.4976], ["Al", "1a", 0.4985, 0.5338, 0.9952], ["Te", "1a", 0.0924, 0.167, 0.7368], ["Te", "1a", 0.8464, 0.37, 0.2586], ["Se", "1a", 0.3969, 0.8993, 0.2369], ["Se", "1a", 0.6493, 0.6235, 0.7569]], "relaxed_in": "r²SCAN+rVV10", "starting_structure": "a calculated one from the Open Quantum Materials Database"}, "values": {"powder_d_pm_per_V": 41.4, "largest_d_with_pump_and_harmonic_polarised_alike_pm_per_V": 63.4, "light_polarised_for_that_d": "at θ = 54° from z and φ = −53° from x", "d_pm_per_V": {"d14": -47.2, "d32": 9.59, "d23": -8.6, "d11": -7.15, "d31": -6.98, "d22": -6.19, "d13": -4.15, "d33": 2.72, "d16": -1.88, "d12": 1.71}, "refractive_indices_for_light_polarised": {"at θ = 70° from z and φ = 170° from x": 2.676, "at θ = 49° from z and φ = 62° from x": 2.69, "at θ = 47° from z and φ = −81° from x": 2.746}, "miller_ratio_pm_per_V": 0.164}, "ground_state": {"method": "r²SCAN+rVV10", "program": "dft", "energy_above_hull_meV_per_atom": 53, "magnetic_order": "none"}, "notes_on_the_results": {"notes": ["Miller's ratio is the powder's d over the cube of the mean linear susceptibility. The run bounds its own numerical error at 0.06 pm/V in an entry of d."]}, "run_times": {"this_property": ["r²SCAN DFPT Raman tensors and χ⁽²⁾ with their ground state (7 atoms, 4×4×4 k-mesh, 448-point k-mesh for the density and further k-points of its own for the field's response): 10 min on 16 vCPUs (Intel Xeon)."]}}